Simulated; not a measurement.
{"formula": "La4Zr3O12", "space_group": "P-1", "property": "relaxed structure and formation energy", "method": {"name": "r²SCAN", "program": "dft", "known_error": "On oxides and halides in our tests, it missed measured formation enthalpies by 0.07 eV per atom and volumes by 1% on average. Its competing phases and elements may have used one too. Put on one zero, their energies agreed within 0.13 meV per atom in nine of ten, but about one magnetic run in fifty ended in another state."}, "notes": ["A learned potential took the relaxation's first steps, and DFT finished it. No distortion of lower symmetry was looked for, except any that an order of spins or orbitals brings, so the crystal may be unstable against one.", "The hull is built from a list of measured and predicted phases of these elements, in the same method. Most of those were relaxed by a learned potential and then loosely by DFT, which in a few left the potential's cell as it was.", "In our tests the cohesive energies of 22 transition metals missed by 0.4 eV per atom on average, and a compound carries its elements' errors in proportion.", "A label such as La1 counts that element's sites, in the structure's order.", "The formation energy is relative to double hcp La, ω-Zr (lower in r²SCAN than its usual form) and O₂ molecules.", "The gap in r²SCAN is typically 20 to 30% too narrow, by our tests."], "values": {"formation_energy_eV_per_atom": -3.744, "energy_above_hull_meV_per_atom": 41, "cohesive_energy_eV_per_atom": 7.26, "band_gap_eV": 4.37, "gap_is_direct": false, "least_direct_gap_eV": 4.46, "density_g_per_cm3": 5.96, "volume_Å3_per_atom": 14.98, "magnetic_order": "none", "dimensions_of_bonding": 3, "is_polar": false, "nearest_neighbours_Å": {"Zr–O": 2.07, "La–O": 2.34}, "neighbours": {"La1 and La2": "7 O at 2.34 to 2.66 Å", "Zr1 and Zr2": "6 O at 2.07 to 2.22 Å", "O1": "2 Zr at 2.11 and 2.12 Å (152° apart) and 1 La at 2.50 Å", "O2": "2 Zr at 2.16 and 2.22 Å (132° apart) and 2 La at 2.59 and 2.66 Å", "O3": "2 Zr at 2.10 and 2.20 Å and 2 La at 2.34 and 2.53 Å", "O4, O5 and O6": "1 Zr at 2.07 to 2.14 Å and 3 La at 2.38 to 2.55 Å"}, "shortest_distances_of_other_pairs_Å": {"Zr–Zr": 3.43, "La–Zr": 3.56, "La–La": 3.76}, "lowest_mixture_of_other_formulas": [{"formula": "La2Zr2O7", "space_group": "Fd-3m", "share_of_atoms": 0.868, "formation_energy_eV_per_atom": -3.801, "structure_is_from": "the Materials Project"}, {"formula": "La2O3", "space_group": "P-3m1", "share_of_atoms": 0.132, "formation_energy_eV_per_atom": -3.683, "structure_is_from": "the Materials Project"}], "energy_above_that_mixture_meV_per_atom": 41}, "structure": {"cell": {"a": 6.545, "b": 6.63, "c": 6.856, "alpha": 99.53, "beta": 97.07, "gamma": 100.71}, "sites": [["La", "2i", 0.2941, 0.1359, 0.6011], ["La", "2i", 0.3801, 0.701, 0.871], ["Zr", "1a", 0, 0, 0], ["Zr", "2i", 0.1546, 0.5958, 0.3372], ["O", "2i", 0.006, 0.3111, 0.1427], ["O", "2i", 0.0803, 0.8875, 0.2807], ["O", "2i", 0.1611, 0.4363, 0.5769], ["O", "2i", 0.3059, 0.0599, 0.9381], ["O", "2i", 0.3943, 0.8055, 0.5568], ["O", "2i", 0.4108, 0.5848, 0.1891]], "relaxed_in": "r²SCAN", "before_relaxation": {"source": "a guess, made by putting other elements into another crystal's structure, and relaxing or resizing it with learned potentials", "space_group": "P-1", "cell": {"a": 6.544, "b": 6.625, "c": 6.848, "alpha": 99.58, "beta": 97.33, "gamma": 100.52}, "sites": [["La", "2i", 0.2925, 0.1353, 0.6], ["La", "2i", 0.379, 0.701, 0.872], ["Zr", "1a", 0, 0, 0], ["Zr", "2i", 0.1569, 0.5947, 0.3386], ["O", "2i", 0.0102, 0.3095, 0.1465], ["O", "2i", 0.0816, 0.8856, 0.2803], ["O", "2i", 0.1612, 0.4384, 0.5809], ["O", "2i", 0.3051, 0.0595, 0.9373], ["O", "2i", 0.3985, 0.8054, 0.5589], ["O", "2i", 0.4118, 0.5853, 0.19]]}}, "notes_on_the_results": {"notes": ["Through its 7 O, La1 shares edges with 5 La and 4 Zr, and corners with 1 La and 2 Zr. Through its 7 O, La2 shares edges with 5 La and 3 Zr, and corners with 1 La and 3 Zr. Through its 6 O, Zr1 shares edges with 4 La, and corners with 4 La and 4 Zr (Zr–O–Zr 132 to 152°). Through its 6 O, Zr2 shares edges with 5 La and 1 Zr, and corners with 3 La and 2 Zr (Zr–O–Zr 132 to 152°).", "Learned potentials relaxed some other structures of this formula and put them higher, and DFT didn't calculate them, so one may still be lower. Of those with another symmetry than this one, the nearest is in space group P1, and is estimated to lie about 25 meV per atom higher.", "The relaxed crystal is itself among the listed phases, one built by analogy with a form of Y₄Zr₃O₁₂.", "No moments survive from a start with parallel spins.", "The band gap is indirect, from a point near k = (−0.38, 0.24, 0.5) to Γ. The least direct gap lies at a point near k = (0.43, −0.04, 0.02). Here k is in the reciprocal axes of the conventional cell."]}, "run_times": {"relaxation_and_ground_state": ["The learned potential PET-MAD, first guess at the structure, which DFT may not use (19 atoms): 19 s on 4 vCPUs (AMD EPYC).", "r²SCAN single point, 2 runs (19 atoms): 8 s (150 k-points) and 10 s (36 k-points, spin-polarised) on 16 vCPUs (AMD EPYC).", "r²SCAN relaxation (19 atoms, 36 k-points, 5 steps): 6 s on 16 vCPUs (AMD EPYC).", "r²SCAN single point with band energies, 3 runs (19 atoms, 36 k-points): from 9 s (bands at 45 k-points) to 16 s (bands at 150 k-points) on 16 vCPUs (AMD EPYC), summing to 35 s.", "Together these used 17 vCPU-minutes."]}}